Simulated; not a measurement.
{"series": "A free film of tetragonal (P4₂/nmc) Hf0.5Zr0.5O2 with (110) faces, 6 layers of cations thick, at its crystal's own lattice, with n × (H2O taken up) on each face of the cell", "what_changes": "the number n", "about": "These values are gathered from the members' own records, and the series may have further members that aren't given here. A pair of members is compared in the methods that have both. The methods disagree on it if two put it in opposite orders, each by more than any stated margin, and it's otherwise too close to tell if one is within that margin. Signs are counted likewise. A percentage is null where the mean size is within the margin. Agreement between methods doesn't show that they're right.", "quantities": [{"quantity": "the mean surface energy of its two faces, against free H2O at 0 K, in J/m²", "methods_and_checks": ["Single points, in VASP unless another code is named, on r²SCAN+rVV10 structures that the learned potential PET-MAD searched, at 0 K with static nuclei. One-shot HSE06 is HSE06's energy and levels on r²SCAN+rVV10's orbitals, without self-consistency. r²SCAN+rVV10's adsorption energies of water, with no vibrations, against 10 heats measured on oxides' powders: 39% off on average (our mark is 25%), and 10 are too large in size; the changes between them are 59% off (mark 50%), and 26 of 33 go the right way. This missed our marks. r²SCAN+rVV10's adsorption energies of water and ammonia, with no vibrations, against 6 from thermal desorption off single faces of TiO2 and MgO: 24% off on average (our mark is 25%), and 5 are too large in size; the changes between them are 40% off (mark 50%), and 6 of 6 go the right way. This met our marks. r²SCAN+rVV10's surface energies with water, against 7 measured on powders: 62% off on average (our mark is 25%), and 0 are too large in size; the changes between them are 92% off (mark 50%), and 13 of 17 go the right way. This missed our marks. A search with twice the effort, from another seed, found a lower form, by over 0.02 J/m², in 3 of 34 films with an ending or moved ions that keep their phase. The largest gain was 0.09 J/m², or 8% of their mean surface energy. The records give the forms so found, but a film with no such start may have missed as much."], "members": [{"member": "n = 1", "note": "A film that we count as having left this phase is 0.63 J/m² lower in r²SCAN+rVV10. Any faces with which it leaves its phase are passed over, so its faces needn't be those that it has at other thicknesses. The bare film that its change counts from is only metastable, 0.64 J/m² over one that has left the phase, in r²SCAN+rVV10.", "r²SCAN+rVV10": 0.913, "r²SCAN": 0.754, "PBEsol": 0.704, "LDA": 0.688, "one-shot HSE06": 0.753, "HSE06": 0.747}, {"member": "n = 2", "note": "A film that we count as having left this phase is 0.02 J/m² lower in r²SCAN+rVV10. The bare film that its change counts from is only metastable, 0.64 J/m² over one that has left the phase, in r²SCAN+rVV10.", "r²SCAN+rVV10": -0.238, "r²SCAN": -0.271, "PBEsol": -0.312, "LDA": -0.655, "one-shot HSE06": -0.125, "HSE06": -0.13}, {"member": "n = 3", "note": "The bare film that its change counts from is only metastable, 0.64 J/m² over one that has left the phase, in r²SCAN+rVV10. Some of its molecules are on no cation, and its levels depend on how those are turned, so they aren't compared.", "r²SCAN+rVV10": -0.631, "r²SCAN": -0.601, "PBEsol": -0.668, "LDA": -1.161, "one-shot HSE06": -0.386, "HSE06": -0.394}, {"member": "n = 4", "note": "The bare film that its change counts from is only metastable, 0.64 J/m² over one that has left the phase, in r²SCAN+rVV10. Some of its molecules are on no cation, and its levels depend on how those are turned, so they aren't compared.", "r²SCAN+rVV10": -1.174, "r²SCAN": -1.071, "PBEsol": -1.191, "LDA": -1.891, "one-shot HSE06": -0.779, "HSE06": -0.792}], "agreement": {"margin": 0.02, "all methods": {"on_each_member's_sign": {"agree": 4, "disagree": 0}, "on_each_pair's_order": {"agree": 6, "disagree": 0}}, "r²SCAN against r²SCAN+rVV10": {"on_each_member's_sign": {"agree": 4, "disagree": 0}, "on_each_pair's_order": {"agree": 6, "disagree": 0}, "mean_difference": -0.0148, "mean_absolute_difference_as_percent_of_the_mean_size": 11.0, "mean_absolute_difference_in_changes_between_members_as_percent_of_their_mean_size": 12.8}, "PBEsol against r²SCAN+rVV10": {"on_each_member's_sign": {"agree": 4, "disagree": 0}, "on_each_pair's_order": {"agree": 6, "disagree": 0}, "mean_difference": -0.0843, "mean_absolute_difference_as_percent_of_the_mean_size": 11.4, "mean_absolute_difference_in_changes_between_members_as_percent_of_their_mean_size": 9.2}, "LDA against r²SCAN+rVV10": {"on_each_member's_sign": {"agree": 4, "disagree": 0}, "on_each_pair's_order": {"agree": 6, "disagree": 0}, "mean_difference": -0.472, "mean_absolute_difference_as_percent_of_the_mean_size": 63.9, "mean_absolute_difference_in_changes_between_members_as_percent_of_their_mean_size": 23.9}, "one-shot HSE06 against r²SCAN+rVV10": {"on_each_member's_sign": {"agree": 4, "disagree": 0}, "on_each_pair's_order": {"agree": 6, "disagree": 0}, "mean_difference": 0.148, "mean_absolute_difference_as_percent_of_the_mean_size": 30.9, "mean_absolute_difference_in_changes_between_members_as_percent_of_their_mean_size": 27.0}, "HSE06 against r²SCAN+rVV10": {"on_each_member's_sign": {"agree": 4, "disagree": 0}, "on_each_pair's_order": {"agree": 6, "disagree": 0}, "mean_difference": 0.14, "mean_absolute_difference_as_percent_of_the_mean_size": 30.2, "mean_absolute_difference_in_changes_between_members_as_percent_of_their_mean_size": 26.6}}}, {"quantity": "the film's energy over the compound's usual crystal, against free H2O at 0 K, in meV per cation", "methods_and_checks": ["Single points, in VASP unless another code is named, on r²SCAN+rVV10 structures that the learned potential PET-MAD searched, at 0 K with static nuclei. One-shot HSE06 is HSE06's energy and levels on r²SCAN+rVV10's orbitals, without self-consistency. r²SCAN+rVV10's adsorption energies of water, with no vibrations, against 10 heats measured on oxides' powders: 39% off on average (our mark is 25%), and 10 are too large in size; the changes between them are 59% off (mark 50%), and 26 of 33 go the right way. This missed our marks. r²SCAN+rVV10's adsorption energies of water and ammonia, with no vibrations, against 6 from thermal desorption off single faces of TiO2 and MgO: 24% off on average (our mark is 25%), and 5 are too large in size; the changes between them are 40% off (mark 50%), and 6 of 6 go the right way. This met our marks. r²SCAN+rVV10's surface energies with water, against 7 measured on powders: 62% off on average (our mark is 25%), and 0 are too large in size; the changes between them are 92% off (mark 50%), and 13 of 17 go the right way. This missed our marks. A search with twice the effort, from another seed, found a lower form, by over 0.02 J/m², in 3 of 34 films with an ending or moved ions that keep their phase. The largest gain was 0.09 J/m², or 8% of their mean surface energy. The records give the forms so found, but a film with no such start may have missed as much."], "members": [{"member": "n = 1", "note": "A film that we count as having left this phase is 0.63 J/m² lower in r²SCAN+rVV10. Any faces with which it leaves its phase are passed over, so its faces needn't be those that it has at other thicknesses. The bare film that its change counts from is only metastable, 0.64 J/m² over one that has left the phase, in r²SCAN+rVV10.", "r²SCAN+rVV10": 343.9, "r²SCAN": 319.8, "PBEsol": 298.7, "LDA": 272.4, "one-shot HSE06": 331.3, "HSE06": 328.7}, {"member": "n = 2", "note": "A film that we count as having left this phase is 0.02 J/m² lower in r²SCAN+rVV10. The bare film that its change counts from is only metastable, 0.64 J/m² over one that has left the phase, in r²SCAN+rVV10.", "r²SCAN+rVV10": 29.9, "r²SCAN": 40.1, "PBEsol": 21.5, "LDA": -94.0, "one-shot HSE06": 91.8, "HSE06": 89.4}, {"member": "n = 3", "note": "The bare film that its change counts from is only metastable, 0.64 J/m² over one that has left the phase, in r²SCAN+rVV10. Some of its molecules are on no cation, and its levels depend on how those are turned, so they aren't compared.", "r²SCAN+rVV10": -77.3, "r²SCAN": -49.8, "PBEsol": -75.7, "LDA": -232.1, "one-shot HSE06": 20.7, "HSE06": 17.4}, {"member": "n = 4", "note": "The bare film that its change counts from is only metastable, 0.64 J/m² over one that has left the phase, in r²SCAN+rVV10. Some of its molecules are on no cation, and its levels depend on how those are turned, so they aren't compared.", "r²SCAN+rVV10": -225.4, "r²SCAN": -178.0, "PBEsol": -218.2, "LDA": -431.2, "one-shot HSE06": -86.5, "HSE06": -91.2}], "agreement": {"margin": 3.0, "all methods": {"on_each_member's_sign": {"agree": 2, "disagree": 2}, "on_each_pair's_order": {"agree": 6, "disagree": 0}}, "r²SCAN against r²SCAN+rVV10": {"on_each_member's_sign": {"agree": 4, "disagree": 0}, "on_each_pair's_order": {"agree": 6, "disagree": 0}, "mean_difference": 15.3, "mean_absolute_difference_as_percent_of_the_mean_size": 16.1, "mean_absolute_difference_in_changes_between_members_as_percent_of_their_mean_size": 12.8}, "PBEsol against r²SCAN+rVV10": {"on_each_member's_sign": {"agree": 4, "disagree": 0}, "on_each_pair's_order": {"agree": 6, "disagree": 0}, "mean_difference": -11.2, "mean_absolute_difference_as_percent_of_the_mean_size": 9.2, "mean_absolute_difference_in_changes_between_members_as_percent_of_their_mean_size": 9.2}, "LDA against r²SCAN+rVV10": {"on_each_member's_sign": {"agree": 3, "disagree": 1}, "on_each_pair's_order": {"agree": 6, "disagree": 0}, "mean_difference": -139.0, "mean_absolute_difference_as_percent_of_the_mean_size": 82.2, "mean_absolute_difference_in_changes_between_members_as_percent_of_their_mean_size": 23.9}, "one-shot HSE06 against r²SCAN+rVV10": {"on_each_member's_sign": {"agree": 3, "disagree": 1}, "on_each_pair's_order": {"agree": 6, "disagree": 0}, "mean_difference": 71.6, "mean_absolute_difference_as_percent_of_the_mean_size": 46.0, "mean_absolute_difference_in_changes_between_members_as_percent_of_their_mean_size": 27.0}, "HSE06 against r²SCAN+rVV10": {"on_each_member's_sign": {"agree": 3, "disagree": 1}, "on_each_pair's_order": {"agree": 6, "disagree": 0}, "mean_difference": 68.3, "mean_absolute_difference_as_percent_of_the_mean_size": 44.9, "mean_absolute_difference_in_changes_between_members_as_percent_of_their_mean_size": 26.6}}}, {"quantity": "the film's gap, in eV", "methods_and_checks": ["Single points, in VASP unless another code is named, on r²SCAN+rVV10 structures that the learned potential PET-MAD searched, at 0 K with static nuclei. One-shot HSE06 is HSE06's energy and levels on r²SCAN+rVV10's orbitals, without self-consistency. The crystals' ionisation energies in HSE06, one-shot or self-consistent, against 9 from photoemission on oxides and GaN: 7% off on average (our mark is 10%), and 3 are too large in size; the changes between them are 71% off (mark 50%), and 24 of 27 go the right way. This missed our marks. A search with twice the effort, from another seed, found a lower form, by over 0.02 J/m², in 3 of 34 films with an ending or moved ions that keep their phase. The largest gain was 0.09 J/m², or 8% of their mean surface energy. The records give the forms so found, but a film with no such start may have missed as much. With hydrogen on the faces, the levels depend on which of several nearly tied arrangements is lowest. In 33 of our first 94 watered films with several forms, those within 0.1 eV of each other differed by over 0.5 eV in the vacuum's step, and by up to 1.9 eV, or 30% of an ionisation energy. One-shot gaps are wider than self-consistent ones by 10% in TiO2, 32% in CeO2, and within 5% of them in our other compounds that had both."], "members": [{"member": "n = 1", "note": "A film that we count as having left this phase is 0.63 J/m² lower in r²SCAN+rVV10. Any faces with which it leaves its phase are passed over, so its faces needn't be those that it has at other thicknesses. The bare film that its change counts from is only metastable, 0.64 J/m² over one that has left the phase, in r²SCAN+rVV10.", "r²SCAN+rVV10": 4.16, "one-shot HSE06": 5.45, "HSE06": 5.3}, {"member": "n = 2", "note": "A film that we count as having left this phase is 0.02 J/m² lower in r²SCAN+rVV10. The bare film that its change counts from is only metastable, 0.64 J/m² over one that has left the phase, in r²SCAN+rVV10.", "r²SCAN+rVV10": 4.85, "one-shot HSE06": 6.12, "HSE06": 5.93}, {"member": "n = 3", "note": "The bare film that its change counts from is only metastable, 0.64 J/m² over one that has left the phase, in r²SCAN+rVV10. Some of its molecules are on no cation, and its levels depend on how those are turned, so they aren't compared."}, {"member": "n = 4", "note": "The bare film that its change counts from is only metastable, 0.64 J/m² over one that has left the phase, in r²SCAN+rVV10. Some of its molecules are on no cation, and its levels depend on how those are turned, so they aren't compared."}], "agreement": {"margin": 0.05, "all methods": {"on_each_member's_sign": {"agree": 2, "disagree": 0}, "on_each_pair's_order": {"agree": 1, "disagree": 0}}, "one-shot HSE06 against r²SCAN+rVV10": {"on_each_member's_sign": {"agree": 2, "disagree": 0}, "on_each_pair's_order": {"agree": 1, "disagree": 0}, "mean_difference": 1.28, "mean_absolute_difference_as_percent_of_the_mean_size": 28.4, "mean_absolute_difference_in_changes_between_members_as_percent_of_their_mean_size": 2.9}, "HSE06 against r²SCAN+rVV10": {"on_each_member's_sign": {"agree": 2, "disagree": 0}, "on_each_pair's_order": {"agree": 1, "disagree": 0}, "mean_difference": 1.11, "mean_absolute_difference_as_percent_of_the_mean_size": 24.6, "mean_absolute_difference_in_changes_between_members_as_percent_of_their_mean_size": 8.7}}}, {"quantity": "the crystal's ionisation energy through the film's faces, as their mean, in eV", "methods_and_checks": ["Single points, in VASP unless another code is named, on r²SCAN+rVV10 structures that the learned potential PET-MAD searched, at 0 K with static nuclei. One-shot HSE06 is HSE06's energy and levels on r²SCAN+rVV10's orbitals, without self-consistency. The crystals' ionisation energies in HSE06, one-shot or self-consistent, against 9 from photoemission on oxides and GaN: 7% off on average (our mark is 10%), and 3 are too large in size; the changes between them are 71% off (mark 50%), and 24 of 27 go the right way. This missed our marks. A search with twice the effort, from another seed, found a lower form, by over 0.02 J/m², in 3 of 34 films with an ending or moved ions that keep their phase. The largest gain was 0.09 J/m², or 8% of their mean surface energy. The records give the forms so found, but a film with no such start may have missed as much. With hydrogen on the faces, the levels depend on which of several nearly tied arrangements is lowest. In 33 of our first 94 watered films with several forms, those within 0.1 eV of each other differed by over 0.5 eV in the vacuum's step, and by up to 1.9 eV, or 30% of an ionisation energy. One-shot gaps are wider than self-consistent ones by 10% in TiO2, 32% in CeO2, and within 5% of them in our other compounds that had both."], "members": [{"member": "n = 1", "note": "A film that we count as having left this phase is 0.63 J/m² lower in r²SCAN+rVV10. Any faces with which it leaves its phase are passed over, so its faces needn't be those that it has at other thicknesses. The bare film that its change counts from is only metastable, 0.64 J/m² over one that has left the phase, in r²SCAN+rVV10.", "r²SCAN+rVV10": 7.19, "one-shot HSE06": 7.9, "HSE06": 7.91}, {"member": "n = 2", "note": "A film that we count as having left this phase is 0.02 J/m² lower in r²SCAN+rVV10. The bare film that its change counts from is only metastable, 0.64 J/m² over one that has left the phase, in r²SCAN+rVV10.", "r²SCAN+rVV10": 6.05, "one-shot HSE06": 6.75, "HSE06": 6.74}, {"member": "n = 3", "note": "The bare film that its change counts from is only metastable, 0.64 J/m² over one that has left the phase, in r²SCAN+rVV10. Some of its molecules are on no cation, and its levels depend on how those are turned, so they aren't compared."}, {"member": "n = 4", "note": "The bare film that its change counts from is only metastable, 0.64 J/m² over one that has left the phase, in r²SCAN+rVV10. Some of its molecules are on no cation, and its levels depend on how those are turned, so they aren't compared."}], "agreement": {"margin": 0.05, "all methods": {"on_each_member's_sign": {"agree": 2, "disagree": 0}, "on_each_pair's_order": {"agree": 1, "disagree": 0}}, "one-shot HSE06 against r²SCAN+rVV10": {"on_each_member's_sign": {"agree": 2, "disagree": 0}, "on_each_pair's_order": {"agree": 1, "disagree": 0}, "mean_difference": 0.705, "mean_absolute_difference_as_percent_of_the_mean_size": 10.6, "mean_absolute_difference_in_changes_between_members_as_percent_of_their_mean_size": 0.9}, "HSE06 against r²SCAN+rVV10": {"on_each_member's_sign": {"agree": 2, "disagree": 0}, "on_each_pair's_order": {"agree": 1, "disagree": 0}, "mean_difference": 0.705, "mean_absolute_difference_as_percent_of_the_mean_size": 10.6, "mean_absolute_difference_in_changes_between_members_as_percent_of_their_mean_size": 2.6}}}, {"quantity": "the energy of the change from the bare film, against free H2O at 0 K, in eV for each (H2O taken up)", "methods_and_checks": ["Single points, in VASP unless another code is named, on r²SCAN+rVV10 structures that the learned potential PET-MAD searched, at 0 K with static nuclei. One-shot HSE06 is HSE06's energy and levels on r²SCAN+rVV10's orbitals, without self-consistency. r²SCAN+rVV10's adsorption energies of water, with no vibrations, against 10 heats measured on oxides' powders: 39% off on average (our mark is 25%), and 10 are too large in size; the changes between them are 59% off (mark 50%), and 26 of 33 go the right way. This missed our marks. r²SCAN+rVV10's adsorption energies of water and ammonia, with no vibrations, against 6 from thermal desorption off single faces of TiO2 and MgO: 24% off on average (our mark is 25%), and 5 are too large in size; the changes between them are 40% off (mark 50%), and 6 of 6 go the right way. This met our marks. r²SCAN+rVV10's surface energies with water, against 7 measured on powders: 62% off on average (our mark is 25%), and 0 are too large in size; the changes between them are 92% off (mark 50%), and 13 of 17 go the right way. This missed our marks. A search with twice the effort, from another seed, found a lower form, by over 0.02 J/m², in 3 of 34 films with an ending or moved ions that keep their phase. The largest gain was 0.09 J/m², or 8% of their mean surface energy. The records give the forms so found, but a film with no such start may have missed as much."], "members": [{"member": "n = 1", "note": "A film that we count as having left this phase is 0.63 J/m² lower in r²SCAN+rVV10. Any faces with which it leaves its phase are passed over, so its faces needn't be those that it has at other thicknesses. The bare film that its change counts from is only metastable, 0.64 J/m² over one that has left the phase, in r²SCAN+rVV10.", "r²SCAN+rVV10": -2.095, "r²SCAN": -1.908, "PBEsol": -1.896, "LDA": -2.456, "one-shot HSE06": -1.735, "HSE06": -1.741}, {"member": "n = 2", "note": "A film that we count as having left this phase is 0.02 J/m² lower in r²SCAN+rVV10. The bare film that its change counts from is only metastable, 0.64 J/m² over one that has left the phase, in r²SCAN+rVV10.", "r²SCAN+rVV10": -1.99, "r²SCAN": -1.793, "PBEsol": -1.78, "LDA": -2.327, "one-shot HSE06": -1.586, "HSE06": -1.588}, {"member": "n = 3", "note": "The bare film that its change counts from is only metastable, 0.64 J/m² over one that has left the phase, in r²SCAN+rVV10. Some of its molecules are on no cation, and its levels depend on how those are turned, so they aren't compared.", "r²SCAN+rVV10": -1.541, "r²SCAN": -1.375, "PBEsol": -1.381, "LDA": -1.828, "one-shot HSE06": -1.2, "HSE06": -1.203}, {"member": "n = 4", "note": "The bare film that its change counts from is only metastable, 0.64 J/m² over one that has left the phase, in r²SCAN+rVV10. Some of its molecules are on no cation, and its levels depend on how those are turned, so they aren't compared.", "r²SCAN+rVV10": -1.378, "r²SCAN": -1.224, "PBEsol": -1.249, "LDA": -1.669, "one-shot HSE06": -1.06, "HSE06": -1.065}], "agreement": {"margin": 0.03, "all methods": {"on_each_member's_sign": {"agree": 4, "disagree": 0}, "on_each_pair's_order": {"agree": 6, "disagree": 0}}, "r²SCAN against r²SCAN+rVV10": {"on_each_member's_sign": {"agree": 4, "disagree": 0}, "on_each_pair's_order": {"agree": 6, "disagree": 0}, "mean_difference": 0.176, "mean_absolute_difference_as_percent_of_the_mean_size": 10.1, "mean_absolute_difference_in_changes_between_members_as_percent_of_their_mean_size": 5.8}, "PBEsol against r²SCAN+rVV10": {"on_each_member's_sign": {"agree": 4, "disagree": 0}, "on_each_pair's_order": {"agree": 6, "disagree": 0}, "mean_difference": 0.174, "mean_absolute_difference_as_percent_of_the_mean_size": 10.0, "mean_absolute_difference_in_changes_between_members_as_percent_of_their_mean_size": 10.8}, "LDA against r²SCAN+rVV10": {"on_each_member's_sign": {"agree": 4, "disagree": 0}, "on_each_pair's_order": {"agree": 6, "disagree": 0}, "mean_difference": -0.319, "mean_absolute_difference_as_percent_of_the_mean_size": 18.2, "mean_absolute_difference_in_changes_between_members_as_percent_of_their_mean_size": 10.3}, "one-shot HSE06 against r²SCAN+rVV10": {"on_each_member's_sign": {"agree": 4, "disagree": 0}, "on_each_pair's_order": {"agree": 6, "disagree": 0}, "mean_difference": 0.356, "mean_absolute_difference_as_percent_of_the_mean_size": 20.3, "mean_absolute_difference_in_changes_between_members_as_percent_of_their_mean_size": 10.7}, "HSE06 against r²SCAN+rVV10": {"on_each_member's_sign": {"agree": 4, "disagree": 0}, "on_each_pair's_order": {"agree": 6, "disagree": 0}, "mean_difference": 0.352, "mean_absolute_difference_as_percent_of_the_mean_size": 20.1, "mean_absolute_difference_in_changes_between_members_as_percent_of_their_mean_size": 10.9}}}, {"quantity": "the mean surface stress, in N/m", "methods_and_checks": ["Single points, in VASP unless another code is named, on r²SCAN+rVV10 structures that the learned potential PET-MAD searched, at 0 K with static nuclei. One-shot HSE06 is HSE06's energy and levels on r²SCAN+rVV10's orbitals, without self-consistency. It hasn't been checked against measurements. A search with twice the effort, from another seed, found a lower form, by over 0.02 J/m², in 3 of 34 films with an ending or moved ions that keep their phase. The largest gain was 0.09 J/m², or 8% of their mean surface energy. The records give the forms so found, but a film with no such start may have missed as much."], "members": [{"member": "n = 1", "note": "A film that we count as having left this phase is 0.63 J/m² lower in r²SCAN+rVV10. Any faces with which it leaves its phase are passed over, so its faces needn't be those that it has at other thicknesses. The bare film that its change counts from is only metastable, 0.64 J/m² over one that has left the phase, in r²SCAN+rVV10.", "r²SCAN+rVV10": 0.68}, {"member": "n = 2", "note": "A film that we count as having left this phase is 0.02 J/m² lower in r²SCAN+rVV10. The bare film that its change counts from is only metastable, 0.64 J/m² over one that has left the phase, in r²SCAN+rVV10.", "r²SCAN+rVV10": -0.33}, {"member": "n = 3", "note": "The bare film that its change counts from is only metastable, 0.64 J/m² over one that has left the phase, in r²SCAN+rVV10. Some of its molecules are on no cation, and its levels depend on how those are turned, so they aren't compared.", "r²SCAN+rVV10": -0.28}, {"member": "n = 4", "note": "The bare film that its change counts from is only metastable, 0.64 J/m² over one that has left the phase, in r²SCAN+rVV10. Some of its molecules are on no cation, and its levels depend on how those are turned, so they aren't compared.", "r²SCAN+rVV10": -0.13}]}]}